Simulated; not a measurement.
{"formula": "Nb3Ge", "space_group": "Pm-3n", "property": "sound speeds, the Debye temperature, and rough estimates of the thermal conductivity", "method": {"name": "Christoffel's equation for sound, starting from the crystal as relaxed in rVV10", "program": "VASP 6.6.1", "run_in": "rVV10", "by_quantity": ["Debye temperature, longitudinal speed of sound, transverse speed of sound: rVV10, from the elastic constants"], "in_general": "The elastic constants, from strained cells in the ground state's own method, give the speeds and the Debye temperature. Cahill's model gives the conductivity of a glass, and Slack's formula a rough one for the crystal, with no scattering calculated and the anharmonicity guessed from Poisson's ratio. In our test on 51 measured crystals, with r²SCAN's elastic constants, Slack's was typically off by a factor of 2.6, either way. The ground state's own program gives the stresses. Our own scripts fit the elastic constants to them, and apply the published formulas."}, "structure": {"cell": {"a": 5.199}, "sites": [["Nb", "6c", 0.25, 0, 0.5], ["Ge", "2a", 0, 0, 0]], "relaxed_in": "rVV10", "starting_structure": "a calculated one from the Materials Project"}, "values": {"longitudinal_sound_speed_of_a_polycrystal_in_km/s": 5.47, "shear_sound_speed_of_a_polycrystal_in_km/s": 2.65, "Debye_mean_of_the_sound_speeds_in_km/s": 2.97, "highest_sound_speed_in_any_direction_in_km/s": 5.55, "lowest_sound_speed_in_any_direction_in_km/s": 2.57, "acoustic_impedance_of_a_polycrystal_in_MRayl": 45.4, "Debye_temperature_from_the_elastic_constants_in_K": 340, "least_lattice_thermal_conductivity_at_300_K_by_Cahill's_model_in_W/(m_K)": 0.8, "lattice_thermal_conductivity_at_300_K_by_Slack's_formula_in_W/(m_K)": null}, "notes_on_the_results": {"notes": ["Sound, from the elastic constants by VASP's rVV10: in a polycrystal 5.47 km/s lengthwise and 2.65 in shear, from a bulk modulus of 171 GPa, a shear modulus of 58.1 GPa and a density of 8.30 g/cm³. Its acoustic impedance is 45.4 MRayl.", "The three waves' speeds in km/s are 5.55, 2.57 and 2.57 along a. Over all directions they range from 2.57 to 5.55.", "Debye temperature: 340 K, from a mean speed of 2.97 km/s, which is over the single crystal's directions and weights the slowest waves most.", "Cahill's model gives 0.80 W/(m K) at 300 K for the conductivity that its lattice would have as a glass, which is roughly the least that it could have.", "In rVV10 it is a metal, whose electrons carry and scatter heat, so Slack's estimate is left out."]}, "run_times": {"this_calculation": ["The learned potential PET-OMat, finite-difference Hessian to precondition DFT's relaxation, 2 runs (8 atoms): 7 s each on 4 vCPUs (AMD EPYC).", "VASP, rVV10 relaxation in a fixed cell for the elastic constants, 2 runs (8 atoms, 13×13×13 k-mesh): 34 min (5 steps) and 38 min (6 steps) on 16 vCPUs (AMD EPYC).", "Together these used 19 vCPU-hours."]}}